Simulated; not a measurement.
{"formula": "Y2IrPdIn4", "space_group": "Amm2", "property": "optical response and colour of a metal", "method": {"name": "r²SCAN", "program": "dft", "known_error": "In our tests on 21 metals, its reflectance near 633 nm missed the measured one by 4 percentage points in the median, but by 19 to 28 in copper, TiN and AuAl₂, and in an earlier test by 38 in VN."}, "notes": ["The spectrum is that of independent particles, without local fields or spin–orbit coupling. The free electrons' damping isn't calculated, but taken as 0.1 eV. The transitions between bands are smeared by 0.1 eV, and their lifetimes, which would smooth peaks and dips, are left out.", "A reflectance is a flat surface's at normal incidence, and the colour is that of its mirror reflection in daylight. They and ε are means over polarisations. The film is free-standing and has that mean ε, and the sunlight is AM1.5G. The sphere is far smaller than the wavelength, and a value for a range is a mean over photon energy.", "The lowest plasmon is taken as the first energy at which ε₁ rises through zero with an ε₂ under 2, or under 5 if that zero is sharp. The strongest peak of energy loss can lie far higher. Over 8 eV ε₁ often grazes zero, so the plasmon can be many eV wide, and another zero could have counted. Its energy hasn't been tested against measurement."], "values": {"unscreened_plasma_energy_of_free_electrons_eV": 3.92, "least_unscreened_plasma_energy_over_polarisations_eV": 3.54, "polarisation_of_plasmon_and_onset": "along b", "lowest_plasmon_eV": 12.66, "interband_onset_eV": null, "reflectance_percent": {"450 nm": 47, "550 nm": 49, "633 nm": 54, "650 nm": 54}, "permittivity_at_633_nm": {"ε1": -0.95, "ε2": 18}, "interband_ε2": {"0.5 eV": 48, "0.75 eV": 34, "1 eV": 31, "1.25 eV": 21, "1.5 eV": 21, "2 eV": 18, "3 eV": 14, "5 eV": 7.6}, "plasmonic_quality_−ε1/ε2_at_633_nm": 0.05, "colour_CIELAB": {"L*": 76, "a*": 3, "b*": 3, "C*": 4}, "sunlight_absorbed_by_an_opaque_piece_percent": 44, "daylight_through_a_10_nm_film_percent": 28, "width_of_hyperbolic_range_eV": 0.0, "absorption_of_a_small_sphere_in_water_um2_per_um3": {"400 to 700 nm": 16, "700 to 1350 nm": 6.0}, "mean_interband_ε2_from_800_to_2500_nm": 29}, "structure": {"cell": {"a": 7.611, "b": 4.411, "c": 10.437}, "sites": [["Y", "2a", 0, 0, 0], ["Y", "2b", 0.5, 0, 0.1442], ["Ir", "2a", 0, 0, 0.2872], ["Pd", "2b", 0.5, 0, 0.8601], ["In", "4c", 0.1995, 0, 0.7136], ["In", "4c", 0.2997, 0, 0.433]], "relaxed_in": "r²SCAN", "starting_structure": "a calculated one from the Open Quantum Materials Database"}, "ground_state": {"method": "r²SCAN", "program": "dft", "energy_above_hull_meV_per_atom": 7, "magnetic_order": "none"}, "notes_on_the_results": {"notes": ["The free electrons' plasma energy is 3.92 eV (3.5 along a, 4.3 along b and 3.9 along c). The plasmon is given for light polarised along b, where the crystal conducts best. That polarisation's ε₁ first rises through zero at 2.33 eV, but with an ε₂ of 11 that is too damped to count as a plasmon. The lowest zero that is sharp, or has little loss, is the plasmon at 12.66 eV.", "For light polarised along b, the ε₂ of the transitions between bands is already over 1 at 0.3 eV, the lowest energy that is looked at, so no onset is given. A clear window, in which it stays under 1 just above the plasmon, is looked for only where the plasmon lies under 5 eV.", "At 633 nm, by axis, ε is −0.62 + 19i along a, −3.4 + 15i along b and 1.2 + 22i along c.", "The absorption of a small sphere of it in water has no strong, clear peak between 0.5 and 5 eV, but rises to 69 μm² per μm³ by 5 eV. The sphere's plasmon needs ε₁ near −3.5 and a small ε₂.", "From 2.68 eV to 4.71 eV, ε₁ is negative for one polarisation and positive for another, and that is the widest of several such stretches. But to count as hyperbolic it has to be larger in size than ε₂ in both, and no such range is 0.05 eV wide. Within that stretch it comes nearest at 3.64 eV, where ε is −3.7 + 12i along a, 2.8 + 9.4i along b and −3.0 + 8.3i along c."]}, "run_times": {"this_property": ["r²SCAN single point with independent-particle optics (8 atoms, 400 k-points, 200-point k-mesh for the optics, 126 bands, k·p interpolation between the k-points): 2.2 min on 4 vCPUs (AMD EPYC)."]}}